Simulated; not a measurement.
{"formula": "Tl2GeTe5", "space_group": "P4/mbm", "property": "electric field gradients and quadrupole couplings", "method": {"name": "r²SCAN+rVV10", "program": "dft", "known_error": "These runs use's own PAW data, which differ from the ground state's."}, "notes": ["The gradients are for atoms at rest. Vzz is the tensor's principal value of largest size. A coupling is the size of eQVzz/h, for the isotope's tabulated quadrupole moment Q (Stone, IAEA, INDC(NDS)-0833, 2021). A site's number counts its element's sites in the structure's order.", "Spin–orbit coupling is left out, which can move the gradients at and beside Tl and Te. In our tests it moved some heavy elements' by next to nothing, and Bi's in Bi₂Se₃ by over half.", "We haven't compared a gradient at Tl1 and Tl2 with measurement, so the known error doesn't cover it.", "The remaining notes are on the crystal's structure and ground state.", "The ground state's band edges weren't searched for again with spin–orbit coupling, so its gap with that may be too wide. The ground state's two gaps alone don't show whether spin–orbit coupling has inverted the bands."], "caution": "Some of these results are doubtful; see the notes after them.", "values": {"sites": {"Tl1": {"Vzz_1e21_V_per_m2": 7.42, "asymmetry": 0.0}, "Tl2": {"Vzz_1e21_V_per_m2": -2.04, "asymmetry": 0.0}, "Ge": {"Vzz_1e21_V_per_m2": 3.1, "asymmetry": 0.01, "Vzz_axis": "at right angles to c", "isotope": "73Ge", "quadrupole_coupling_size_MHz": 14.7, "highest_NQR_line_MHz": 2.45}, "Te1": {"Vzz_1e21_V_per_m2": -95.6, "asymmetry": 0.09}, "Te2": {"Vzz_1e21_V_per_m2": -53.1, "asymmetry": 0.58}, "Te3": {"Vzz_1e21_V_per_m2": -47.2, "asymmetry": 0.26}, "Te4": {"Vzz_1e21_V_per_m2": 41.1, "asymmetry": 0.88}}}, "structure": {"cell": {"a": 8.312, "c": 14.965}, "sites": [["Tl", "4e", 0, 0, 0.12], ["Tl", "4e", 0, 0, 0.3764], ["Ge", "4f", 0, 0.5, 0.1191], ["Te", "4f", 0, 0.5, 0.3721], ["Te", "4g", 0.1673, 0.6673, 0], ["Te", "4h", 0.3108, 0.8108, 0.5], ["Te", "8k", 0.3197, 0.8197, 0.2198]], "relaxed_in": "r²SCAN+rVV10", "starting_structure": "a calculated one from the Materials Project"}, "ground_state": {"method": "r²SCAN+rVV10", "program": "dft", "energy_above_hull_meV_per_atom": 0, "magnetic_order": "none"}, "notes_on_the_results": {"notes": ["Among the atoms of Ge, Vzz lies along 2 different directions.", "By Löwdin's projections in the DFT code, Ge's p orbital along the axis of Vzz holds 0.81 electrons, and the two across it 0.83 each on average. These counts move charge from anions to cations, so they compare only between sites with like neighbours, and to about 0.03 electron. In our tests an imbalance of under 0.2 electron followed the gradient poorly.", "At Tl1, Tl2, Te1, Te2, Te3 and Te4, a coarser mesh of k-points may change the gradient by up to a quarter, or by 0.04 × 10²¹ V/m² where it is small.", "Where the asymmetry is near 1, Vzz's sign and axis say little.", "The remaining notes are on the crystal's structure and ground state.", "Learned potentials relaxed some other structures of this formula and put them higher, and DFT didn't calculate them, so one may still be lower.", "The ground state's bands, in r²SCAN+rVV10, touch or overlap only slightly, and that functional can close a real gap."]}, "run_times": {"this_property": ["r²SCAN+rVV10 single point with electric field gradients (32 atoms, 100 k-points): 2.0 min on 4 vCPUs (Intel Xeon).", "r²SCAN+rVV10 single point with electric field gradients on a coarser k-mesh as a check (32 atoms, 75 k-points): 92 s on 4 vCPUs (Intel Xeon).", "r²SCAN+rVV10 single point (32 atoms, 75 k-points): 57 s on 16 vCPUs (Intel Xeon).", "Together these used 29 vCPU-minutes."]}}